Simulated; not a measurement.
{"formula": "TlCuScBr6", "space_group": "C2", "property": "band gap", "method": {"name": "HSE06, without phonons or spin–orbit coupling, but for the values that name the coupling", "program": "dft", "known_error": "In our tests on 44 magnetic insulators of 3d metals, HSE06 missed the measured gap, mostly an edge of absorption, by 0.7 eV on average, and was usually too wide."}, "notes": ["Whether the gap is direct is judged in the zone of the magnetic cell, which is twice as large as the crystal's primitive cell and folds its bands.", "That is with the moments along c, and is only an estimate, since a magnet's band edges may be other states in the two methods.", "The remaining notes are on the crystal's structure and ground state.", "r²SCAN binds monovalent Cu in halides too weakly against divalent Cu and the metal, by 0.3 to 0.5 eV for each Cu atom in our tests against measurement. So it makes the real CuCl, CuBr and CuI unstable, and halides with less Cu too stable.", "r²SCAN+rVV10 can choose the wrong magnetic order, or give one to a crystal that really has none."], "caution": "The crystal's structure or ground state is in some doubt; see the notes after the results.", "values": {"band_gap_eV": 1.39, "gap_type": "indirect, but nearly direct", "least_direct_gap_eV": 1.41, "band_gap_with_spin_orbit_eV": 1.35, "sizes_of_the_largest_moments_within_atomic_spheres_μB": {"Cu": 0.59}}, "structure": {"cell": {"a": 6.643, "b": 12.031, "c": 6.94, "beta": 92.67}, "sites": [["Tl", "2a", 0, 0, 0], ["Cu", "2b", 0, 0.673, 0.5], ["Sc", "2b", 0, 0.3378, 0.5], ["Br", "4c", 0.1307, 0.4958, 0.2831], ["Br", "4c", 0.1832, 0.8047, 0.2641], ["Br", "4c", 0.1955, 0.1819, 0.2973]], "relaxed_in": "r²SCAN+rVV10", "starting_structure": "a calculated one from the Alexandria database"}, "ground_state": {"method": "r²SCAN+rVV10", "program": "dft", "energy_above_hull_meV_per_atom": 59, "band_gap_eV": 0.42, "band_gap_with_spin_orbit_eV": 0.39, "magnetic_order": "antiferromagnetic"}, "notes_on_the_results": {"notes": ["The gap with spin–orbit coupling is HSE06's, less the 0.04 eV that the coupling takes from the gap in r²SCAN+rVV10 on this structure.", "The coupling changes the ground state's gap by at most a third, and on average narrows its direct gaps by under a third of the least one, so the bands are taken not to be inverted by it.", "The remaining notes are on the crystal's structure and ground state.", "The crystal's relaxation began in space group P312 with 9 atoms in the primitive cell, and didn't keep that symmetry.", "Against the structure on which the magnetic orders were first compared, the lowest one's relaxation strains the crystal by up to 3.4% and shifts atoms by up to 0.13 Å."]}, "run_times": {"this_property": ["HSE06 single point with band energies (18 atoms, 18 k-points, bands at 8 k-points, spin-polarised): 74 s on 32 vCPUs (Intel Xeon)."]}}